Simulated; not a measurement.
{"material": "A free film of tetragonal (P4₂/nmc) HfO2 with (101) faces, 8 layers of cations thick, with its lattice free, bare", "series": ["A free film of tetragonal (P4₂/nmc) HfO2 with (101) faces, 8 layers of cations thick, bare. What changes is the strain.", "A free film of tetragonal (P4₂/nmc) HfO2 with (101) faces, with its lattice free, bare. What changes is the thickness.", "A free film of HfO2 with faces that come from the fluorite cube's {111}, 8 layers of cations thick, with its lattice free, bare. What changes is the phase and its face.", "A free film of a compound in the phase tetragonal (P4₂/nmc) with (101) faces, 8 layers of cations thick, with its lattice free, bare. What changes is the compound."], "method": "Plane-wave PAW DFT in VASP 6.6.1, with static nuclei and a 600 eV cutoff, on a neutral periodic film of Hf32O64 with 14 Å of vacuum and a dipole correction. It was cut from the crystal's r²SCAN+rVV10 structure (indexed on a cell of 3.565, 3.565 and 5.157 Å at 90.0°, 90.0° and 90.0°), with a face of 7.131 × 7.212 Å at 60.4°. Energies are on a 1×2 k-mesh that is shifted off Γ. Levels are on a 2×2 one with Γ, which can miss a band's edge, and so are HSE06's energies, as differences from r²SCAN+rVV10's. One-shot HSE06 is HSE06's energy and levels on r²SCAN+rVV10's orbitals, without self-consistency. There is no vibrational energy, substrate or electrode. It began as the film that was found at that lattice with the help of the learned potential PET-MAD, whose search is in its own record, and r²SCAN+rVV10 then relaxed its atoms and its face's cell, with steps from PET-MAD. Areas are those before that, and its bonds are compared with the crystal's with that strain undone. Every atom was free, with no symmetry. The other functionals' values are single points on that structure and on its crystal's. By our own marks, a film keeps its phase if at most a twentieth of its middle layers' bonds break, as few are new, and as vectors they lie within 0.3 Å of the crystal's on average, and keep 40% of the differences between their lengths. A bond that moves by over 1.2 Å counts as broken.", "known_errors": ["r²SCAN+rVV10's bare surface energies, as means over Wulff shapes, against 17 measured on oxides, nearly all by calorimetry on powders: 28% off on average (our mark is 25%), and 7 are too large in size; the changes between them are 79% off (mark 50%), and 37 of 49 go the right way. This missed our marks. The measurements disagree too: monoclinic ZrO2 has 3.45 J/m² by its heat of solution (Radha et al., 2009), and 1.93 by that of adsorbing water (Drazin and Castro, 2015).", "r²SCAN+rVV10's shifts of the outer atoms, against 18 from diffraction on TiO2, Al2O3, MgO and ZnO: 64% off on average (our mark is 40%), and 12 are too large in size; 16 of 18 have the right sign. This missed our marks.", "The crystals' ionisation energies in HSE06, one-shot or self-consistent, against 9 from photoemission on oxides and GaN: 7% off on average (our mark is 10%), and 3 are too large in size; the changes between them are 71% off (mark 50%), and 24 of 27 go the right way. This missed our marks.", "A search with twice the effort, from another seed, found a lower form, by over 0.02 J/m², in 0 of 40 bare films that keep their phase. The largest gain was 0.00 J/m², or 0% of their mean surface energy.", "The records give the forms so found, but a film with no such start may have missed as much.", "In PBEsol, Quantum ESPRESSO's energies for each area differ from VASP's by 1.1% on average, in 82 of our bare films.", "On average over the 348 of our bare HfO2 films that had both, one-shot HSE06 differs from self-consistent HSE06 by 0.3% in the energy for each area, +0.05 eV (+0.6%) in the ionisation energy and +0.13 eV (+2.5%) in the gap.", "Another code, our DFT code, with its own PAW files, puts the polar, antipolar and tetragonal crystals' r²SCAN+rVV10 energies over the monoclinic's within 2.1 meV per cation of VASP's, and within 3.5%."], "doubts": ["Some of these results are doubtful; see the notes after them."], "thickness_at_the_crystal's_density_nm": 2.35, "energies": {"about": "The film's energy over that of its crystal, for the area of its two faces, so it's their mean.", "excess_energy_J_per_m2": {"r²SCAN+rVV10": 1.045, "r²SCAN": 0.745, "PBEsol": 0.673, "LDA": 0.955, "one-shot HSE06": 0.565, "spread_as_percent_of_the_main_value": 46}, "the_compound's_usual_phase": "monoclinic (P2₁/c)", "the_film's_energy_over_that_phase's_crystal_meV_per_cation": {"r²SCAN+rVV10": 309.9, "r²SCAN": 277.5, "PBEsol": 252.2, "LDA": 281.1, "one-shot HSE06": 254.0}, "its_own_crystal's_part_of_that_meV_per_cation": {"r²SCAN+rVV10": 127.8, "r²SCAN": 147.5, "PBEsol": 134.8, "LDA": 114.6, "one-shot HSE06": 155.5}}, "r²SCAN+rVV10_stress": {"principal_strains_percent": [-4.92, -8.68], "energy_gained_by_freeing_the_lattice_meV_per_cation": 89.5}, "levels_eV": {"the_top's_vacuum_over_the_bottom's": {"r²SCAN+rVV10": 0.0, "r²SCAN": 0.0, "PBEsol": 0.0, "LDA": 0.0}, "about_the_edges": "Against the vacuum beside each face. The film's own edges are its last filled and first empty levels, wherever in the film they lie.", "the_film's_own_edges": {"r²SCAN+rVV10": {"top": {"ionisation_energy": 7.15, "electron_affinity": 2.36}, "bottom": {"ionisation_energy": 7.15, "electron_affinity": 2.36}, "gap": 4.79}, "one-shot HSE06": {"top": {"ionisation_energy": 7.9, "electron_affinity": 1.91}, "bottom": {"ionisation_energy": 7.9, "electron_affinity": 1.91}, "gap": 5.99}}}, "r²SCAN+rVV10_structure": {"about": "Coordinations are Hoppe's effective ones, with their weighted bond lengths. An anion's charge is Bader's, with its hydrogens'. A face's anions are those down to 1.2 Å under its outer layer of cations.", "space_group_within_0.05_A": "P2_1/m", "its_cut_leaves_two_like_faces": true, "the_crystal": {"coordination": 6.8, "bond_A": 2.143, "bader_charge_e": 2.68, "anions": ["8 O on 4 cations at 2.21 Å, -1.34 e"]}, "layers_of_cations_from_the_top": {"coordination": [6.4, 6.7, 6.6, 6.6, 6.6, 6.6, 6.7, 6.4], "bond_A": [2.131, 2.118, 2.117, 2.117, 2.117, 2.117, 2.118, 2.131], "bader_charge_e": [2.64, 2.64, 2.64, 2.64, 2.64, 2.64, 2.64, 2.64]}, "spacings_between_them_A": [3.47, 3.487, 3.495, 3.497, 3.496, 3.487, 3.47], "their_changes_from_the_crystal's_percent": [18.3, 18.9, 19.2, 19.3, 19.2, 18.9, 18.3], "each_face's_anions_and_any_foreign_ones_inside": {"top": ["6 O on 3 cations at 2.12 Å, -1.32 e", "2 O on 4 cations at 2.17 Å, -1.34 e"], "bottom": ["6 O on 3 cations at 2.12 Å, -1.32 e", "2 O on 4 cations at 2.17 Å, -1.34 e"]}, "cell_A": [[6.78, 0.0, 0.0], [3.39, 5.726, 0.0], [0.0, 0.0, 40.4]], "fractional_positions": {"O": "0.8640 0.7757 0.8268; 0.3640 0.7757 0.8268; 0.8926 0.2186 0.8196; 0.3926 0.2186 0.8196; 0.0297 0.4443 0.7853; 0.5297 0.4443 0.7853; 0.0700 0.8636 0.7767; 0.5700 0.8637 0.7767; 0.2043 0.0948 0.7423; 0.7043 0.0948 0.7423; 0.2512 0.5010 0.7303; 0.7512 0.5010 0.7303; 0.3782 0.7470 0.7015; 0.8782 0.7470 0.7015; 0.4283 0.1466 0.6906; 0.9283 0.1466 0.6905; 0.5584 0.3864 0.6557; 0.0584 0.3864 0.6557; 0.6089 0.7853 0.6440; 0.1089 0.7853 0.6440; 0.7345 0.0341 0.6156; 0.2345 0.0340 0.6156; 0.7855 0.4318 0.6041; 0.2856 0.4318 0.6041; 0.9152 0.6723 0.5691; 0.4153 0.6723 0.5691; 0.9662 0.0702 0.5575; 0.4662 0.0702 0.5575; 0.0917 0.3193 0.5291; 0.5917 0.3193 0.5291; 0.1428 0.7169 0.5175; 0.6428 0.7169 0.5175; 0.2724 0.9577 0.4825; 0.7724 0.9577 0.4825; 0.3235 0.3553 0.4709; 0.8235 0.3553 0.4709; 0.4490 0.6044 0.4426; 0.9490 0.6044 0.4426; 0.5000 0.0023 0.4309; 0.0000 0.0023 0.4309; 0.6296 0.2430 0.3959; 0.1297 0.2430 0.3959; 0.6807 0.6409 0.3844; 0.1807 0.6409 0.3844; 0.3063 0.8896 0.3560; 0.8063 0.8896 0.3560; 0.8567 0.2886 0.3443; 0.3567 0.2886 0.3443; 0.9868 0.5285 0.3095; 0.4868 0.5285 0.3095; 0.5369 0.9281 0.2985; 0.0369 0.9281 0.2985; 0.1639 0.1742 0.2697; 0.6639 0.1741 0.2697; 0.2107 0.5804 0.2577; 0.7107 0.5804 0.2577; 0.3450 0.8116 0.2233; 0.8450 0.8116 0.2233; 0.8853 0.2310 0.2146; 0.3853 0.2310 0.2146; 0.0224 0.4567 0.1804; 0.5224 0.4567 0.1804; 0.5509 0.8996 0.1732; 0.0509 0.8996 0.1732", "Hf": "0.2111 0.5817 0.8088; 0.7111 0.5817 0.8088; 0.2086 0.0865 0.7952; 0.7086 0.0865 0.7952; 0.0685 0.8664 0.7247; 0.5685 0.8664 0.7247; 0.5610 0.3813 0.7076; 0.0611 0.3813 0.7076; 0.4259 0.1512 0.6389; 0.9259 0.1512 0.6389; 0.9175 0.6681 0.6207; 0.4175 0.6681 0.6207; 0.2833 0.4361 0.5525; 0.7833 0.4361 0.5525; 0.2746 0.9534 0.5341; 0.7746 0.9534 0.5341; 0.1406 0.7212 0.4659; 0.6406 0.7212 0.4659; 0.6319 0.2385 0.4476; 0.1319 0.2385 0.4476; 0.4977 0.0068 0.3793; 0.9977 0.0068 0.3793; 0.9892 0.5237 0.3611; 0.4892 0.5237 0.3611; 0.8540 0.2938 0.2924; 0.3540 0.2938 0.2924; 0.3466 0.8087 0.2753; 0.8466 0.8087 0.2753; 0.2063 0.5889 0.2048; 0.7063 0.5889 0.2048; 0.2038 0.0937 0.1912; 0.7038 0.0937 0.1912"}}, "notes_on_the_results": {"doubts": ["This film has left the phase that it was cut from, so its values are those of what it became, and its energy for each area isn't that phase's surface energy. "]}, "run_times": ["a crystal's r²SCAN+rVV10 relaxation in VASP, with steps from PET-MAD, 6 runs (12 atoms): 264 to 519 s each on 8 vCPUs (AMD EPYC).", "a search of the faces with the learned potential PET-MAD, 2 runs (96 atoms): 254 to 288 s each on 16 vCPUs (AMD EPYC, Intel Xeon).", "a film's r²SCAN+rVV10 relaxation in VASP, with steps from PET-MAD, 11 runs (96 atoms): 1,427 to 11,680 s each on 32 vCPUs (AMD EPYC, Intel Xeon).", "relaxations with the learned potential PET-MAD (96 atoms): 78 s on 8 vCPUs (AMD EPYC).", "a film's single points in VASP, in r²SCAN+rVV10, r²SCAN, PBEsol and the LDA, with Bader's charges by critic2 (96 atoms): 1,461 s on 32 vCPUs (AMD EPYC).", "a film's one-shot HSE06 single point in VASP, after one in r²SCAN+rVV10 (96 atoms): 2,751 s on 32 vCPUs (AMD EPYC).", "a crystal's single points in VASP, in r²SCAN+rVV10, r²SCAN, PBEsol and the LDA, with Bader's charges by critic2, 2 runs (12 atoms): 244 to 288 s each on 8 vCPUs (AMD EPYC).", "a crystal's one-shot HSE06 single point in VASP, after one in r²SCAN+rVV10, 3 runs (12 atoms): 135 to 234 s each on 8 vCPUs (AMD EPYC).", "a crystal's r²SCAN+rVV10 relaxation in VASP, with steps from PET-MAD, 3 runs (12 to 24 atoms): 415 to 482 s each on 16 vCPUs (AMD EPYC).", "a crystal's single points in VASP, in r²SCAN+rVV10, r²SCAN, PBEsol and the LDA, with Bader's charges by critic2 (12 atoms): 176 s on 16 vCPUs (AMD EPYC)."]}